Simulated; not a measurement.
{"guest": "Nb", "face": "W(100)", "about": "Nb in place of W, from the face inwards. That bears on whether it gathers at the face of a growing film of W, or is buried in it.", "method": "Plane-wave PAW DFT in VASP 6.6.1, with its usual datasets at 450 eV. rev-vdW-DF2 made the structures, from the proposals of the learned potential PET-MAD. RPBE, BEEF-vdW and r²SCAN+rVV10 are single points on those, with all lengths scaled to each one's own lattice. The face is an ideal one, in a small cell with no other defect, and energies are electronic unless they say otherwise. The slab is W56, 9.4 Å thick with its lowest 16 atoms held, in a cell of 0.81 nm² by 23 Å. Its k-mesh is 3×3 for structures and 4×4 shifted for energies, which are extrapolated from a Gaussian smearing of 0.2 eV, and have a dipole correction. The slab's runs have no spin, and each state was tested for a magnet from one start in rev-vdW-DF2. Against rev-vdW-DF2's, lengths are +0.8% in RPBE, +0.5% in BEEF-vdW, -0.1% in r²SCAN+rVV10. The guest is counted from solid Nb, and the atom that it replaces from solid W.", "search": "One W atom was replaced in each of 4 of its planes. At each site, PET-MAD relaxed 32 starts up to 1.5 Å off the site, and DFT the lowest one or two that stayed within 2.4 Å of it and left the other atoms on theirs. Any structure in which whole planes of the film had slid was set aside, even if lower, since these values are for the unfaulted film. The guest may be lower between the atoms, on top of the face, or where a neighbour has filled the site, none of which is sought here, and nor is any barrier.", "known_errors": ["Our check against measurements, mostly quoted ones, had only lone atoms in pure metals, with no halogen and only two on a lattice site. It added the interstitials' zero-point energies. For the deepest H's energy against the enthalpy of solution in the bulk, in 14 cases (H), rev-vdW-DF2 was off by a mean 0.11 eV (24% of their mean size), and by 21% in the changes between them, which met our mark. The first figure is 42% in RPBE, 52% in BEEF-vdW and 23% in r²SCAN+rVV10. For the face's state against the deepest, beside the enthalpy of segregation, in 15 cases (C, S, Si and H), rev-vdW-DF2 was off by a mean 0.29 eV (23% of their mean size), and by 56% in the changes between them, which missed our mark. The first figure is 25% in RPBE, 25% in BEEF-vdW and 30% in r²SCAN+rVV10. Those on a lattice site were off by 0.70 eV (50%) and 0.75 eV (79%), against measurements that we had marked beforehand as weak.", "In random samples, the differences between a case's states and tops moved by a mean 0.01 eV (1% of their mean size) and at most 0.10 eV, in 174 cases, with two more k-points each way in rev-vdW-DF2. Lone atoms' formation energies then moved by a mean 0.01 eV (1% of their mean size) and at most 0.14 eV, in 171 cases. The Bader charges' grid wasn't tested.", "Our DFT code, a second code with its own datasets, differed on the energies between states and tops by a mean 0.02 eV (1% of their mean size) and at most 0.14 eV, in 122 cases, and in r²SCAN+rVV10 by a mean 0.02 eV (1% of their mean size) and at most 0.15 eV, in 122 cases. It didn't repeat the formation energies.", "On lattice sites, a larger slab moved those differences in rev-vdW-DF2 by a mean 0.11 eV (13% of their mean size) and at most 0.53 eV, in 18 cases, and the formation energies by a mean 0.09 eV (5% of their mean size) and at most 0.59 eV, in 20 cases.", "Between the atoms, a larger slab moved those differences in rev-vdW-DF2 by a mean 0.08 eV (4% of their mean size) and at most 0.37 eV, in 9 cases, and the formation energies by a mean 0.05 eV (4% of their mean size) and at most 0.20 eV, in 9 cases.", "With three times the starts, on the same potential, 1 of 119 states and 1 of 15 tops were new or over 0.05 eV lower."], "sites": [{"site_under_the_outermost_atoms_Å": 0.0, "the_guest_lies": "in the site", "formation_energy_eV": {"rev-vdW-DF2": -0.88, "RPBE": -0.87, "BEEF-vdW": -0.88, "r²SCAN+rVV10": -1.0, "range": "0.13 eV, 14% of their mean size", "signs": "agree"}, "energy_over_that_at_4.6_Å_eV": {"rev-vdW-DF2": -0.7, "RPBE": -0.69, "BEEF-vdW": -0.71, "r²SCAN+rVV10": -0.81, "range": "0.12 eV, 16% of their mean size", "signs": "agree"}, "in_rev-vdW-DF2": {"move_off_the_site_Å": 0.13, "height_over_the_clean_face's_outermost_atoms_Å": 0.13, "nearest_neighbours_Å": {"W": [2.59, 2.77, 2.77, 2.91, 2.91, 2.92, 3.19]}, "bader_charge_e": 0.52, "largest_move_of_a_film_atom_Å": 0.06, "it_and_its_neighbours_Å": "Nb 0.00 0.00 0.13; W -2.05 0.00 -1.46; W 0.26 2.24 -1.47; W 0.26 -2.24 -1.47; W -1.80 2.29 -0.02; W -1.80 -2.29 -0.02; W 2.44 0.00 -1.48; W 0.21 0.00 -3.06"}}, {"site_under_the_outermost_atoms_Å": 1.5, "the_guest_lies": "in the site", "formation_energy_eV": {"rev-vdW-DF2": -0.19, "RPBE": -0.19, "BEEF-vdW": -0.2, "r²SCAN+rVV10": -0.21, "range": "0.02 eV, 10% of their mean size", "signs": "agree"}, "energy_over_that_at_4.6_Å_eV": {"rev-vdW-DF2": -0.02, "RPBE": -0.01, "BEEF-vdW": -0.02, "r²SCAN+rVV10": -0.02, "range": "0.01 eV, of values near zero", "signs": "too near zero to tell"}, "in_rev-vdW-DF2": {"move_off_the_site_Å": 0.03, "height_over_the_clean_face's_outermost_atoms_Å": -1.44, "nearest_neighbours_Å": {"W": [2.54, 2.75, 2.75, 2.75, 2.78, 2.78, 2.8, 2.9, 3.12, 3.12, 3.21, 3.23, 3.23]}, "bader_charge_e": 0.66, "largest_move_of_a_film_atom_Å": 0.07, "it_and_its_neighbours_Å": "Nb 0.00 0.00 -1.44; W 2.09 0.00 0.00; W 0.31 2.31 0.02; W 0.31 -2.31 0.02; W -2.22 0.00 -3.07; W 0.05 2.25 -3.07; W 0.05 -2.25 -3.07; W 2.27 0.00 -3.08; W -2.50 0.00 0.02; W -2.17 2.25 -1.46; W -2.17 -2.25 -1.46; W 0.04 0.00 -4.65; W 2.32 -2.24 -1.48; W 2.32 2.24 -1.48"}}, {"site_under_the_outermost_atoms_Å": 3.1, "the_guest_lies": "in the site", "formation_energy_eV": {"rev-vdW-DF2": -0.31, "RPBE": -0.31, "BEEF-vdW": -0.31, "r²SCAN+rVV10": -0.34, "range": "0.03 eV, 9% of their mean size", "signs": "agree"}, "energy_over_that_at_4.6_Å_eV": {"rev-vdW-DF2": -0.14, "RPBE": -0.13, "BEEF-vdW": -0.13, "r²SCAN+rVV10": -0.15, "range": "0.02 eV, 15% of their mean size", "signs": "agree"}, "in_rev-vdW-DF2": {"move_off_the_site_Å": 0.01, "height_over_the_clean_face's_outermost_atoms_Å": -3.06, "nearest_neighbours_Å": {"W": [2.74, 2.75, 2.76, 2.76, 2.77, 2.77, 2.77, 2.79, 3.09, 3.15, 3.15, 3.17, 3.2, 3.2]}, "bader_charge_e": 0.72, "largest_move_of_a_film_atom_Å": 0.03, "it_and_its_neighbours_Å": "Nb 0.00 0.00 -3.06; W -2.23 0.00 -1.46; W 2.24 0.00 -4.65; W -0.02 2.25 -4.65; W -0.02 -2.25 -4.65; W -0.05 -2.25 -1.45; W -0.05 2.25 -1.45; W -2.27 0.00 -4.65; W 2.28 0.00 -1.46; W 0.25 0.00 0.02; W 2.21 2.25 -3.07; W 2.21 -2.25 -3.07; W -0.01 0.00 -6.23; W -2.28 2.25 -3.07; W -2.28 -2.25 -3.07"}}, {"site_under_the_outermost_atoms_Å": 4.6, "the_guest_lies": "in the site", "formation_energy_eV": {"rev-vdW-DF2": -0.17, "RPBE": -0.18, "BEEF-vdW": -0.17, "r²SCAN+rVV10": -0.19, "range": "0.02 eV, 11% of their mean size", "signs": "agree"}, "in_rev-vdW-DF2": {"move_off_the_site_Å": 0.01, "height_over_the_clean_face's_outermost_atoms_Å": -4.64, "nearest_neighbours_Å": {"W": [2.74, 2.75, 2.75, 2.76, 2.76, 2.76, 2.76, 2.76, 3.17, 3.18, 3.18, 3.18, 3.18, 3.18]}, "bader_charge_e": 0.69, "largest_move_of_a_film_atom_Å": 0.02, "it_and_its_neighbours_Å": "Nb 0.00 0.00 -4.64; W 2.24 0.00 -3.06; W 0.02 2.25 -3.06; W 0.02 -2.25 -3.06; W 2.25 0.00 -6.23; W -2.27 0.00 -3.06; W -2.25 0.00 -6.23; W 0.00 -2.25 -6.23; W 0.00 2.25 -6.23; W 0.00 0.00 -7.81; W -2.25 -2.25 -4.64; W -2.25 2.25 -4.64; W 2.25 -2.25 -4.64; W 2.25 2.25 -4.64; W -0.04 0.00 -1.46"}}], "run_times": ["rev-vdW-DF2 single points on a crystal at several volumes in VASP, 2 runs (1 atoms): 382 to 403 s each on 16 vCPUs (AMD EPYC).", "RPBE single points on a crystal at several volumes in VASP, 2 runs (1 atoms): 21 to 25 s each on 16 vCPUs (AMD EPYC, Intel Xeon).", "BEEF-vdW single points on a crystal at several volumes in VASP, 2 runs (1 atoms): 228 to 380 s each on 16 vCPUs (AMD EPYC, Intel Xeon).", "r²SCAN+rVV10 single points on a crystal at several volumes in VASP, 2 runs (1 atoms): 94 to 96 s each on 16 vCPUs (AMD EPYC).", "a search with the learned potential PET-MAD, 5 runs (56 atoms): 41 to 100 s each on 16 vCPUs (AMD EPYC, Intel Xeon).", "rev-vdW-DF2 relaxation of a slab in VASP, with the learned potential PET-MAD choosing the steps, 6 runs (56 atoms): 1,116 to 3,612 s each on 16 vCPUs (AMD EPYC).", "rev-vdW-DF2 single point on a slab in VASP, with Bader's charges by critic2, 5 runs (56 atoms): 632 to 1,041 s each on 16 vCPUs (AMD EPYC, Intel Xeon).", "RPBE, BEEF-vdW and r²SCAN+rVV10 single points on a slab in VASP, 5 runs (56 atoms): 3,697 to 5,633 s each on 16 vCPUs (AMD EPYC, Intel Xeon).", "rev-vdW-DF2 test for spin in VASP, 5 runs (56 atoms): 2,403 to 10,875 s each on 16 vCPUs (AMD EPYC, Intel Xeon)."]}